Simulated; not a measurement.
{"formula": "ZrSiO4", "space_group": "I4_1/amd", "property": "point defect", "of": {"defect": "Si vacancy"}, "method": {"name": "r²SCAN supercell at one k-point, searched from several starting structures in PBEsol, corrected for its size, and set against HSE06's band edges, with the energies of the states that are stable or nearly so from a larger supercell of 252 atoms", "program": "VASP 6.6.1, with our DFT code for the band edges and the permittivity, and pydefect 0.10.1 for the correction", "known_error": "This sort of defect wasn't checked systematically, but donors' levels deeper than 0.1 eV were 0.4 eV from measured ones on average, and anion vacancies' 0.6 eV; formation energies were 0.5 eV off for Schottky and Frenkel pairs, nearly all in halides, and a like calculation of neutral oxygen vacancies was 0.8 eV off; those tests had no larger supercell."}, "notes": ["Charges from +2 to −4 were calculated, in a supercell of 96 atoms whose images lie 11.1 Å apart. There, at one mean-value k-point, away from Γ, VASP relaxed 55 defect structures with PBEsol, and then, with r²SCAN, the best at each charge that the defect held. A relaxation stops, often at its first step in the second functional, once it is predicted to gain under 4 meV more in the first or 8 meV in the second, and that gain is counted. One that runs out of steps may have up to 50 meV left. The size correction (after Kumagai and Oba) uses a static permittivity of 11.9 to 12.6 by axis.", "At a charge of −2 or above, the vacancy's holes can bond the anions around it in many ways. So further starting structures brought those anions together, or moved one towards the empty site. The most promising new structures, if any, were also relaxed in r²SCAN, and count where it finds them clearly lower. A still lower one isn't ruled out.", "The remaining notes are on the crystal's structure and ground state.", "The gap in r²SCAN is typically 20 to 30% too narrow, by our tests."], "caution": "Some of these results are doubtful; see the notes after them.", "structure": {"origin_choice": 2, "cell": {"a": 6.624, "c": 5.989}, "sites": [["Zr", "4a", 0, 0.75, 0.125], ["Si", "4b", 0, 0.25, 0.375], ["O", "16h", 0, 0.066, 0.1959]], "relaxed_in": "r²SCAN", "starting_structure": "a measured one from the Crystallography Open Database"}, "values": {"host_band_gap_eV": 6.45, "stable_charges": null, "transition_levels": [{"charges": "+2/+1", "above_valence_band_eV": 1.13, "below_conduction_band_eV": 5.31}, {"charges": "+1/0", "above_valence_band_eV": 1.85, "below_conduction_band_eV": 4.6}, {"charges": "0/-1", "above_valence_band_eV": 2.44, "below_conduction_band_eV": 4.0}, {"charges": "-1/-2", "above_valence_band_eV": null, "below_conduction_band_eV": null}, {"charges": "-2/-4", "above_valence_band_eV": null, "below_conduction_band_eV": null}], "formation_energy_with_fermi_level_at_valence_band_top_eV": {"+2": 3.52, "+1": 4.66, "0": 6.5, "-1": 8.95, "-2": null, "-4": 17.55}, "formation_energy_with_fermi_level_in_mid_gap_eV": 4.66, "growth_for_these_energies": {"favours_the_defect": "most", "chemical_potentials_from_elements_at_0_K_eV": {"Si": -7.11}, "in_equilibrium_with": ["O₂ gas at 1000 K and 1 bar", "solid ZrO₂ from the Materials Project"]}, "opposite_growth": {"chemical_potentials_from_elements_at_0_K_eV": {"Si": 0.0}, "in_equilibrium_with": ["elemental Si"], "adds_to_formation_energy_eV": 7.11}, "unpaired_electrons": {"+2": 0, "+1": 1, "0": 0, "-1": 1, "-2": 0, "-4": 0}}, "ground_state": {"method": "r²SCAN", "program": "our DFT code", "energy_above_hull_meV_per_atom": 0, "magnetic_order": "none"}, "notes_on_the_results": {"notes": ["Aligned by the mean electrostatic potential, HSE06's valence-band top lies 0.81 eV below r²SCAN's, and its conduction-band bottom 0.40 eV above r²SCAN's, whose gap is 5.23 eV with the supercell's settings. Unless it is said below, a deep level stays put while those edges move, so its depth changes by that edge's shift.", "With r²SCAN, VASP also relaxed the states that are stable or nearly so in a larger supercell, of 252 atoms whose images lie 14.5 Å apart, and corrected them likewise. That changed their energies by −0.01 eV at +2, +0.02 eV at +1, +0.04 eV at 0, +0.03 eV at −1, +0.09 eV at −2, +0.26 eV at −3, +0.35 eV at −3 with the hole trapped and +0.51 eV at −4. The results include those changes, while the structures, the relaxation that follows a capture and any other state's energy are the first cell's. Counting from the valence-band top, the first cell alone gave (+2/+1) at 1.10 eV; (+1/0) at 1.82 eV; (0/−1) at 2.45 eV; (−1/−4) at 2.71 eV. Not all of that is settled. A still larger cell might move (−1/−4) and the formation energy by up to as much again, either way.", "At a charge of −4, one Si atom nearby moves 1.8 Å, to lie between two empty sites, and then has 6 O at 1.81 Å. At a charge of −1, with one unpaired electron and 65% of the atoms' spin on one O, one O atom nearby moves 1.3 Å, and then has 1 O at 1.34 Å. At a charge of 0, one O atom nearby moves 1.6 Å, into the empty site, and then has 2 O at 1.40 to 1.50 Å. At a charge of +1, with one unpaired electron and 76% of the atoms' spin on two O, one O atom nearby moves 1.5 Å, into the empty site, and then has 2 O at 1.41 Å. At a charge of +2, one O atom nearby moves 1.7 Å, into the empty site, and then has 3 O at 1.43 to 1.48 Å.", "At a charge of −2 it or the atoms near it can rearrange, but the best such structure that was found misses being stable by 0.49 eV where it comes nearest: its 4 nearest O (at first 1.62 Å away) move by up to 0.2 Å outwards and 0.5 Å inwards, and two O have formed a bond of 1.46 Å.", "The following capture's numbers are only for information, and aren't settled, since the energy of one of its two charges isn't. At a charge of −2 the defect can capture a hole from the valence-band top, which frees 3.36 eV. The atoms then move, by 8.9 amu^½ Å in mass-weighted distance, and give 1.38 eV to phonons, so the emission peaks at 1.98 eV. Of that relaxation, 0.33 eV is the correction for the cell's size, mostly for the ions' polarisation beyond it. The motion and its forces are only those within the cell. By the forces that set off that motion, the phonons' mean energy is 55 meV, and so the Huang–Rhys factor is 25. That makes the band 0.65 eV wide at half its height in the cold, and 0.73 eV at 300 K. The two states' parabolas cross 0.71 eV up, which is the classical barrier to capture without light. Any error in HSE06's gap passes into these energies. This capture is at the level (−1/−2), 3.36 eV above the valence-band top and 3.09 eV below the conduction-band bottom. That isn't among the levels above, since the state at a charge of −2 misses being stable by 0.49 eV where it comes nearest. In that state, its 4 nearest O (at first 1.62 Å away) move by up to 0.2 Å outwards and 0.5 Å inwards, and two O have formed a bond of 1.46 Å.", "The closed shell at a charge of −2 came out unstable beside a stable open one, from whose structure it wasn't started. So a lower form or spin of it may have been missed, and its energy and levels aren't settled.", "These numbers aren't settled, and are only for information. The charges that came out stable are +2, +1, 0, −1 and −4. With the Fermi level at the valence-band top, the formation energy came out at 12.30 eV at a charge of −2. Counted from the valence-band top, the runs put the level (−1/−4) at 2.87 eV.", "With the Fermi level at the valence-band top, the formation energy is 14.87 eV at a charge of −3. By these runs that charge is never stable.", "O₂ is taken as no richer than at 1000 K and 1 bar, and all else is at 0 K. With the Fermi level less than 2.06 eV below the conduction-band bottom its energy is below zero, so it would form until it had pushed the Fermi level back.", "The size correction reaches 2.4 eV in the first supercell, so the energy at a charge of −4 is less sure. At a charge of +2 it has in effect become O on Si's site beside a vacancy of O. No barrier to that change was calculated, so a plain vacancy may persist, with other levels. Only the nearest neighbours are listed, so longer bonds may be left out. HSE06 often makes so wide a gap too narrow, by a few tenths of an eV or, in the widest, by over 2 eV, so levels may lie further from one edge or both than is given, and one just inside the true gap may be missed. The edges' error also passes into the formation energies of charged states, and of those with a shallow or localised carrier."]}, "run_times": {"this_property": ["Our DFT code, r²SCAN single point (12 atoms, 4×4×4 k-mesh): 5 s on 4 vCPUs (AMD EPYC).", "Our DFT code, HSE06 single point with band energies (12 atoms, 45 k-points, bands at 5 k-points): 21 s on 16 vCPUs (AMD EPYC).", "Our DFT code, r²SCAN single point with band energies (12 atoms, 192 k-points, bands at 4 k-points): 8 s on 4 vCPUs (AMD EPYC).", "Our DFT code, r²SCAN DFPT Γ-point phonons, permittivity and Born charges with their ground state (12 atoms, 4×4×4 k-mesh, further k-points of its own for the field's response): 8 s on 16 vCPUs (AMD EPYC).", "pydefect, finite-size charge corrections, 65 runs: 1 to 4 s each on 4 vCPUs, summing to 2.4 min.", "Its runs, timed or not, include those on the perfect crystal, and any on an element, but not those behind its hull of competing phases."]}}